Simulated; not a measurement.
{"formula": "CaY2P", "space_group": "R-3m", "property": "plasma frequency and Fermi velocity", "method": {"name": "r²SCAN+rVV10", "program": "The DFT code and BoltzTraP2 26.3.1", "known_error": "In our tests on 28 metals, its plasma frequencies missed the measured ones by 13% in the median and were mostly too high, most of all in the magnets Fe and FeSn, at 1.7 and 2.6 times the measured."}, "notes": ["BoltzTraP2 interpolated the bands from 198 irreducible k-points. The sums over the Fermi surface are at 300 K, without spin–orbit coupling. The plasma frequency is Drude's, unscreened. All electrons are taken to have one mean free path λ, which isn't calculated. Correlations that make electrons heavier are left out.", "These are the figures of the magnetic order that is given, and can change much with that order."], "caution": "The crystal's structure or ground state is in some doubt; see the notes after the results.", "values": {"plasma_frequency_eV": 2.36, "rms_fermi_velocity_1e5_m_per_s": 3.07, "resistivity_times_mean_free_path_1e-16_ohm_m2": 28.0, "lowest_plasma_frequency_eV": 1.91, "highest_plasma_frequency_eV": 2.56, "resistivity_times_mean_free_path_along_best_axis_1e-16_ohm_m2": 24.2, "resistivity_times_mean_free_path_along_worst_axis_1e-16_ohm_m2": 40.6}, "structure": {"cell": {"a": 3.909, "c": 28.638}, "sites": [["Ca", "3a", 0, 0, 0], ["Y", "6c", 0, 0, 0.2214], ["P", "3b", 0, 0, 0.5]], "relaxed_in": "r²SCAN+rVV10", "starting_structure": "a calculated one from the Alexandria database"}, "ground_state": {"method": "r²SCAN+rVV10", "program": "dft", "energy_above_hull_meV_per_atom": 68, "magnetic_order": "antiferromagnetic"}, "notes_on_the_results": {"notes": ["The plasma frequency is 2.56 eV in the ab plane and 1.91 along c, with a root mean square of 2.36. On their own k-mesh, these sums have 0.72 states per eV and atom at the Fermi level.", "The resistivity times λ is 24.2 × 10⁻¹⁶ Ω m² in the ab plane and 40.6 along c, with a harmonic mean of 28.0.", "The remaining notes are on the crystal's structure and ground state.", "Only some starts reach its moments, and DFT often gives such a metal moments that the real one lacks, so this one's may not be real."]}, "run_times": {"this_property": ["r²SCAN+rVV10 single point with band energies, 3 runs (4 atoms, 2,000 k-points, spin-polarised): from 42 s (bands at 80 k-points) to 44 s (bands at 320 k-points) on 16 vCPUs (Intel Xeon), summing to 2.1 min.", "BoltzTraP2, band interpolation and Boltzmann transport, 2 runs (4 atoms, 6 bands): 3 s (80 irreducible k-points) and 3 s (198 irreducible k-points) on 4 vCPUs (AMD EPYC).", "Together these used 35 vCPU-minutes."]}}